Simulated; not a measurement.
{"formula": "CdSnAsP", "space_group": "R3m", "property": "Seebeck coefficient against doping and temperature", "of": {"carriers": "holes"}, "method": {"name": "Boltzmann equation at a constant relaxation time, on r²SCAN's bands with spin–orbit coupling and without rVV10", "program": "The DFT code and BoltzTraP2 26.3.1", "known_error": "In our tests on six undoped semimetals at 300 K, it had the wrong sign in four, and missed the measured coefficients by 9 to 177 μV/K. In later tests with the DFT code on ScAs and WSi₂, whose bands overlap by over 1 eV, it had the right signs, and missed their small coefficients by up to 7 μV/K. In our tests on 18 doped crystals with gaps under 1 eV in r²SCAN, it missed 76 measured coefficients by 24 μV/K in the median, and nine in ten by under 100."}, "notes": ["BoltzTraP2 interpolated the bands from 440 k-points that symmetry leaves distinct, and misses further points near the edges by about 1 meV.", "Each mass is that of one parabolic band with as many holes and the same conductivity or Seebeck coefficient. Those are of the holes alone, and count the undoped crystal's own among them.", "The values without an axis are for grains of all orientations side by side.", "While one sign of carrier conducts, the coefficient depends on how the relaxation time changes with energy, and not on its length. The second set of values has scattering in proportion to the density of states, which in doped crystals missed measurements by more, nearly always falling short, and sometimes had the wrong sign. Among undoped semimetals it had the measured sign in CoSi, NbP, NbAs, TaAs and ScAs, but on r²SCAN's bands not in Fe₂VAl.", "Doping only moves the Fermi level in the static crystal's bands, which is crude at 10²¹ per cm³. Phonon drag and polarons are left out, and whether the crystal can be so doped or so heated isn't calculated."], "caution": "Some of these results are doubtful; see the notes after them.", "values": {"net_doping_per_cm3": [1e+18, 1e+19, 1e+20, 1e+21], "seebeck_coefficient_microvolt_per_K": {"300 K": [-28, -6, 98, 35], "600 K": [-35, -24, 69, 66], "900 K": [-51, -45, 21, 90]}, "seebeck_coefficient_with_scattering_by_density_of_states_microvolt_per_K": {"300 K": [-100, -86, 33, 18], "600 K": [-99, -98, -54, 36], "900 K": [-85, -85, -74, 42]}, "seebeck_coefficient_by_axis_microvolt_per_K": {"a": {"300 K": [-31, -8, 99, 37], "600 K": [-36, -25, 70, 69], "900 K": [-46, -40, 25, 93]}, "c": {"300 K": [-12, 4, 92, 21], "600 K": [-28, -17, 69, 43], "900 K": [-86, -79, -9, 62]}}, "conductivity_over_relaxation_time_1e18_per_ohm_m_s": {"300 K": [3.6, 3.5, 5.9, 43], "600 K": [7.9, 7.8, 8.5, 42], "900 K": [13, 13, 13, 40]}, "conductivity_over_relaxation_time_by_axis_1e18_per_ohm_m_s": {"a": {"300 K": [4.7, 4.5, 7.7, 57], "600 K": [10, 10, 11, 56], "900 K": [18, 17, 17, 54]}, "c": {"300 K": [1.5, 1.5, 2.4, 14], "600 K": [2.9, 2.9, 3.3, 13], "900 K": [5.2, 5.1, 4.9, 12]}}, "undoped_seebeck_coefficient_microvolt_per_K": {"300 K": -31, "600 K": -36, "900 K": -52}, "undoped_seebeck_coefficient_with_scattering_by_density_of_states_microvolt_per_K": {"300 K": -101, "600 K": -99, "900 K": -85}, "undoped_seebeck_coefficient_by_axis_microvolt_per_K": {"a": {"300 K": -34, "600 K": -37, "900 K": -47}, "c": {"300 K": -14, "600 K": -29, "900 K": -86}}, "undoped_conductivity_over_relaxation_time_1e18_per_ohm_m_s": {"300 K": 3.6, "600 K": 7.9, "900 K": 13}, "undoped_conductivity_over_relaxation_time_by_axis_1e18_per_ohm_m_s": {"a": {"300 K": 4.7, "600 K": 10, "900 K": 18}, "c": {"300 K": 1.5, "600 K": 2.9, "900 K": 5.2}}, "undoped_carriers_of_each_sign_per_cm3": {"300 K": 2.4e+19, "600 K": 5.3e+19, "900 K": 9.2e+19}, "fermi_level_below_the_valence_band_top_eV": {"300 K": [0.01, 0.02, 0.07, 0.3], "600 K": [-0.01, 0.0, 0.05, 0.29], "900 K": [-0.02, -0.02, 0.03, 0.28]}, "conductivity_mass_in_electron_masses": {"300 K": [0.5, 0.5, 0.52, 0.66], "600 K": [0.55, 0.55, 0.56, 0.68], "900 K": [0.6, 0.6, 0.61, 0.71]}, "seebeck_mass_in_electron_masses": {"300 K": [1.0, 1.0, 1.0, 1.2], "600 K": [1.1, 1.1, 1.1, 1.1], "900 K": [1.1, 1.1, 1.1, 1.1]}, "highest_power_factor_over_relaxation_time_1e10_W_per_m_K2_s": {"300 K": 7.5, "600 K": 21, "900 K": 33}, "doping_at_that_power_factor_per_cm3": {"300 K": 3e+20, "600 K": 5e+20, "900 K": 8e+20}, "seebeck_coefficient_at_that_power_factor_microvolt_per_K": {"300 K": 76, "600 K": 92, "900 K": 98}, "with_a_coefficient_of_at_least_100_microvolt_per_K": {"highest_power_factor_over_relaxation_time_1e10_W_per_m_K2_s": {"600 K": 21, "900 K": 33}, "doping_at_that_power_factor_per_cm3": {"600 K": 4e+20, "900 K": 8e+20}, "seebeck_coefficient_at_that_power_factor_microvolt_per_K": {"600 K": 101, "900 K": 100}}, "overlap_of_these_bands_eV": 0.05}, "structure": {"cell": {"a": 4.238, "c": 20.658}, "sites": [["Cd", "3a", 0, 0, 0], ["Sn", "3a", 0, 0, 0.4784], ["As", "3a", 0, 0, 0.8662], ["P", "3a", 0, 0, 0.3597]], "relaxed_in": "r²SCAN+rVV10", "starting_structure": "a calculated one from the Alexandria database"}, "ground_state": {"method": "r²SCAN+rVV10", "program": "dft", "energy_above_hull_meV_per_atom": 48, "magnetic_order": "none"}, "notes_on_the_results": {"notes": ["The undoped crystal's own electrons and holes change the coefficient by 10 μV/K or more up to 10²⁰ per cm³ at 300 K, up to 10²⁰ at 600 K and up to 10²⁰ at 900 K, and the second set's often at heavier doping and lower temperature too. Those values, of which some even have their sign reversed, hang on the overlap, and on giving electrons and holes the same relaxation time. r²SCAN can close a real gap. HSE06 gives these bands a gap of 0.05 eV.", "The bands have an overlap of 0.05 eV, against an overlap of 0.08 eV without spin–orbit coupling. A narrow gap or an overlap can change much with the method, and these results with it.", "Within 0.3 eV of their top, the valence bands have maxima at Γ (one valley).", "If the real crystal has a gap, even HSE06 may leave it too narrow or closed, since the structure was relaxed without one, which can move the bonds that set it.", "The undoped values hang on the overlap, and the coefficient above all on the assumption that electrons and holes have the same relaxation time.", "The highest power factor is sought among the dopings of 10¹⁷ to 10²¹ per cm³ that give the coefficient the carriers' own sign, and leave the Fermi level within 0.5 eV of the overlap. At 300, 600 and 900 K its coefficient is under 100 μV/K in size, so the carriers' own conduction of heat would leave a poor thermoelectric.", "The remaining notes are on the crystal's structure and ground state.", "Another structure of this formula, one from OQMD in space group Cc, lies 46 meV per atom below the crystal.", "The ground state's bands, in r²SCAN+rVV10, touch or overlap only slightly, and that functional can close a real gap."]}, "run_times": {"this_property": ["r²SCAN single point, 2 runs (4 atoms): 7 s (108 k-points) and 35 s (2,048 k-points) on 4 vCPUs (Intel Xeon).", "r²SCAN single point with band energies, 2 runs (4 atoms, 500 k-points): 12 s (bands at 21 k-points) and 22 s (bands at 213 k-points) on 4 vCPUs (Intel Xeon).", "r²SCAN single point with band energies (4 atoms, 500 k-points, bands at 664 k-points): 16 s on 16 vCPUs (Intel Xeon).", "r²SCAN+SOC single point with band energies, 4 runs (4 atoms, 500 k-points): from 11 s (bands at 156 k-points) to 31 s (bands at 162 k-points) on 16 vCPUs, summing to 71 s.", "BoltzTraP2, band interpolation and Boltzmann transport (4 atoms, 8 bands, 440 irreducible k-points): 22 s on 4 vCPUs (AMD EPYC).", "BoltzTraP2, band interpolation and search for valleys (4 atoms, 8 bands, 440 irreducible k-points): 22 s on 4 vCPUs (AMD EPYC).", "Together these used 31 vCPU-minutes."]}}